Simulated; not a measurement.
{"material": "amorphous SiO₂/largely crystalline HfO₂ with an oxide layer of 50% Hg and 50% Ta", "family": "dipole layers between amorphous silica and largely crystalline hafnia", "design": {"dopant": "Hg", "codopant": "Ta", "share": 50}, "added_cations_1e14_per_cm2": {"Hg": 3.63, "Ta": 3.63}, "method": "Learned potentials made this structure. NEP89 quenched the two films, and PET-MAD relaxed them, and then, with every mass set to 25 u, melted the middle of the stack at 5000 K, held it at 3200 K for 4.5 ps, cooled it to 1400 K in 9 ps and then to 100 K, and relaxed it. r²SCAN at 500 eV (PAW, Γ point, dipole correction) then relaxed it for up to 12 steps, towards 0.12 eV/Å. Atoms tagged 0 stayed where the potentials put them, and those tagged 2 moved as one body. The undoped stacks' and crystalline oxides' values were calculated beforehand in the DFT code, with the same PAW files. A threshold shift is the vacuum step of a blank, which is the same stack with a layer of HfO₂, less this stack's.", "check_against_measurements": "This method missed its check: for six elements, differences between mean shifts were 0.32 V off, where 0.25 was allowed and predicting no change gives 0.44. That supports a large change's direction, and not its size. The other quantities are unchecked. No measured shift was compared for Hg.", "limits": "There is no silicon channel, gate metal or fixed charge, and the layer was put at the interface by hand. The potentials have no explicit long-range electrostatics. PET-MAD's energies favour large dipoles more than r²SCAN's do, so it probably exaggerates differences between layers. The slab's free faces can set its gap. The melt's height is fixed by an assumed volume for each oxide, which the added thickness mostly repeats.", "note": "This is one small glass. Its step scatters from glass to glass by 0.6 to 1.2 V, depending on the layer, so only the mean of many is a prediction. A state's shares are as the DFT code divides it among the atoms, and another division would give other shares.", "zero_of_the_shifts": "The blank only adds HfO₂ to HfO₂, which should shift nothing, yet its vacuum step lies 0.26 ± 0.05 V from that of the stack with no layer, for an unknown cause. So the zero of these shifts is unsure by about that much, and those from the blank were mostly more negative than the measured ones.", "left_out_of_the_mean_because": "the gap was under 0.2 eV", "r2SCAN": {"vacuum_step_hafnia_less_silica_eV": -1.459, "slab_gap_eV": 0.024, "highest_filled_state_shares": {"O": 0.95, "Si": 0.0, "Hf": 0.04, "Hg": 0.0, "Ta": 0.0}, "lowest_empty_state_shares": {"O": 0.73, "Si": 0.02, "Hf": 0.0, "Hg": 0.24, "Ta": 0.01}, "threshold_shift_V": 0.164, "largest_force_left_eV_per_angstrom": 0.094, "dopants": {"Hg": {"effective_coordination_number": 1.76, "oxygen_bond_angstrom": 2.056, "share_of_its_oxygens_on_Si": 0.57, "share_of_its_oxygens_on_Hf": 0.14}, "Ta": {"effective_coordination_number": 5.06, "oxygen_bond_angstrom": 1.938, "share_of_its_oxygens_on_Si": 0.4, "share_of_its_oxygens_on_Hf": 0.55}}, "Si_O_Si_bridges": 39, "oxygens_on_one_Si": 18, "O_O_bonds": 0}, "structure_from_the_learned_potentials": {"cell_angstrom": [10.5, 10.5, 29.0], "elements": "O O Si O O O O Si O O O Si O O O Si O Si Si O O O O O O O Si O Si Si O O O Si O O Si O Si O Si O O O O Si O O Si O Si O O O O Si O O Si O O Si Si O O Si Si O Si Si O O O O Hf O O O O O O O O O Hf Hf O Hf Hf O O Hf O Hf O O O Hf O Hf Hf O O O O O O Hf Hf O O O Hf Hf O O Hf O Hf O O Hf O O O Hf O O O O Hf Hf O Hf O O O Hf O O O O Hf Hf Hg Ta O O Hg O O Ta O O Ta O O O Hg O Ta O O Hg O O", "tags": "1000100110000110010010110010011010101111100110011111001110000100111100112212111222122212111221121121212122212211121212112222122111122211211121211111111111111111111111", "positions_angstrom": [[8.525, 7.801, 10.163], [10.329, 9.98, 5.264], [3.38, 1.358, 5.967], [6.757, 5.049, 8.161], [0.824, 9.333, 9.68], [6.169, 8.656, 5.464], [4.841, 9.188, 7.646], [1.438, 10.137, 16.512], [0.328, 8.275, 13.676], [3.032, 5.545, 5.039], [8.821, 7.913, 5.34], [7.364, 7.682, 6.007], [7.902, 3.769, 6.192], [7.587, 7.498, 12.702], [3.046, 1.974, 10.294], [0.332, 0.782, 6.082], [10.494, 8.426, 7.372], [4.129, 2.121, 8.991], [10.331, 9.633, 8.461], [9.469, 2.91, 8.188], [9.066, 5.004, 9.483], [4.723, 3.605, 8.788], [7.132, 5.784, 10.811], [5.12, 0.814, 9.322], [10.488, 4.592, 6.484], [1.016, 7.548, 5.073], [10.11, 3.768, 9.425], [3.54, 8.05, 5.701], [9.413, 3.357, 6.627], [4.008, 5.433, 13.279], [2.516, 1.904, 13.133], [0.295, 0.471, 7.686], [10.238, 2.842, 10.725], [10.304, 8.426, 5.742], [7.15, 3.275, 10.176], [1.853, 0.997, 5.647], [2.111, 9.062, 10.651], [1.195, 0.695, 17.712], [2.894, 1.512, 14.684], [6.326, 2.564, 13.511], [3.039, 1.198, 11.738], [9.912, 2.078, 5.76], [6.963, 6.157, 5.704], [7.411, 0.42, 12.194], [0.98, 4.514, 8.97], [3.625, 4.202, 5.805], [1.872, 6.428, 7.204], [9.759, 6.306, 11.878], [7.702, 8.605, 9.037], [6.293, 9.04, 9.697], [7.473, 4.746, 9.578], [2.1, 10.354, 11.665], [3.558, 1.579, 7.574], [3.666, 2.724, 5.115], [3.752, 4.332, 12.158], [4.907, 9.718, 9.17], [3.561, 9.146, 9.897], [4.324, 0.111, 5.5], [2.386, 6.914, 5.721], [5.187, 4.408, 6.172], [7.48, 7.823, 7.607], [6.167, 7.583, 13.5], [4.714, 9.126, 6.045], [2.556, 3.998, 7.028], [6.333, 7.204, 15.054], [6.104, 3.589, 14.696], [8.28, 6.802, 11.412], [0.072, 9.253, 16.34], [6.7, 4.818, 6.55], [1.29, 4.928, 7.44], [7.68, 1.612, 17.688], [8.749, 9.845, 8.796], [6.377, 5.863, 23.897], [1.127, 8.617, 22.136], [3.978, 3.978, 16.728], [1.118, 5.889, 21.945], [8.576, 9.751, 18.287], [2.699, 2.804, 15.654], [3.887, 7.295, 19.105], [4.631, 8.618, 22.125], [4.629, 0.643, 21.94], [6.377, 0.612, 23.892], [8.958, 7.437, 19.457], [2.874, 5.864, 23.891], [9.88, 9.736, 22.434], [8.125, 1.9, 23.529], [2.835, 4.774, 20.304], [8.126, 7.148, 23.527], [4.408, 1.723, 19.832], [2.222, 2.068, 19.941], [0.27, 5.568, 14.335], [4.627, 1.901, 23.523], [4.626, 3.367, 22.134], [3.744, 9.109, 18.453], [6.391, 4.628, 20.349], [9.877, 8.301, 23.961], [4.392, 0.872, 14.878], [8.134, 0.75, 19.778], [6.375, 8.304, 23.948], [4.704, 5.523, 19.522], [4.626, 7.153, 23.518], [0.929, 8.804, 18.87], [6.374, 3.054, 23.958], [5.332, 5.461, 17.414], [1.123, 3.364, 22.133], [9.874, 5.859, 23.897], [8.133, 8.613, 22.136], [0.793, 4.981, 16.125], [9.872, 4.483, 22.427], [9.873, 3.052, 23.954], [6.919, 0.31, 15.089], [9.849, 4.561, 20.322], [8.146, 5.636, 19.846], [2.873, 4.485, 22.427], [9.804, 10.126, 20.437], [2.88, 8.303, 23.948], [1.031, 0.319, 19.677], [9.88, 0.611, 23.906], [9.172, 3.028, 17.717], [2.63, 5.347, 16.649], [2.874, 3.053, 23.954], [2.88, 9.736, 22.423], [8.132, 0.638, 21.949], [4.628, 5.888, 21.941], [0.628, 3.86, 17.954], [1.125, 1.9, 23.526], [2.881, 0.612, 23.89], [9.857, 3.374, 15.882], [8.058, 7.555, 17.11], [9.82, 1.982, 19.389], [6.978, 5.993, 16.432], [6.377, 4.485, 22.428], [8.123, 3.36, 22.134], [1.124, 7.15, 23.525], [6.471, 6.841, 19.32], [5.737, 9.208, 17.608], [8.124, 5.888, 21.945], [1.197, 3.76, 19.809], [4.276, 3.485, 18.684], [2.995, 10.081, 20.122], [1.122, 0.642, 21.945], [6.742, 9.605, 20.203], [6.383, 9.736, 22.423], [6.024, 0.859, 16.701], [9.715, 2.024, 14.314], [5.966, 0.464, 13.363], [6.352, 1.733, 20.041], [0.083, 6.497, 17.183], [8.658, 1.706, 11.282], [4.443, 0.75, 18.125], [2.722, 9.19, 16.814], [7.152, 8.506, 18.688], [2.625, 6.159, 13.613], [8.172, 4.727, 17.977], [10.035, 8.138, 17.848], [7.331, 4.552, 15.087], [4.579, 0.841, 12.09], [1.834, 7.688, 11.434], [5.322, 3.73, 11.079], [5.692, 2.817, 16.119], [0.846, 6.745, 12.906], [5.624, 9.094, 13.343], [4.724, 4.577, 14.62], [10.157, 10.186, 13.487], [5.137, 6.513, 12.853], [1.734, 0.427, 15.117]]}, "structure_after_r2SCAN": {"cell_angstrom": [10.5, 10.5, 29.0], "elements": "O O Si O O O O Si O O O Si O O O Si O Si Si O O O O O O O Si O Si Si O O O Si O O Si O Si O Si O O O O Si O O Si O Si O O O O Si O O Si O O Si Si O O Si Si O Si Si O O O O Hf O O O O O O O O O Hf Hf O Hf Hf O O Hf O Hf O O O Hf O Hf Hf O O O O O O Hf Hf O O O Hf Hf O O Hf O Hf O O Hf O O O Hf O O O O Hf Hf O Hf O O O Hf O O O O Hf Hf Hg Ta O O Hg O O Ta O O Ta O O O Hg O Ta O O Hg O O", "tags": "1000100110000110010010110010011010101111100110011111001110000100111100112212111222122212111221121121212122212211121212112222122111122211211121211111111111111111111111", "positions_angstrom": [[8.479, 7.768, 10.085], [10.329, 9.98, 5.264], [3.38, 1.358, 5.967], [6.757, 5.049, 8.161], [0.81, 9.428, 9.697], [6.169, 8.656, 5.464], [4.841, 9.188, 7.646], [1.128, 10.649, 16.455], [0.113, 8.489, 13.576], [3.032, 5.545, 5.039], [8.821, 7.913, 5.34], [7.364, 7.682, 6.007], [7.902, 3.769, 6.192], [7.404, 7.666, 12.572], [2.95, 2.076, 10.208], [0.332, 0.782, 6.082], [10.494, 8.426, 7.372], [4.084, 2.09, 8.996], [10.331, 9.633, 8.461], [9.469, 2.91, 8.188], [9.05, 4.963, 9.537], [4.723, 3.605, 8.788], [7.058, 5.776, 10.8], [5.084, 0.827, 9.343], [10.488, 4.592, 6.484], [1.016, 7.548, 5.073], [10.131, 3.765, 9.409], [3.54, 8.05, 5.701], [9.413, 3.357, 6.627], [3.861, 5.7, 13.08], [2.392, 2.152, 13.015], [0.295, 0.471, 7.686], [10.33, 2.859, 10.715], [10.304, 8.426, 5.742], [7.068, 3.271, 10.18], [1.853, 0.997, 5.647], [2.096, 9.168, 10.657], [0.908, 1.266, 17.6], [2.757, 1.834, 14.587], [6.149, 2.966, 13.395], [2.954, 1.375, 11.692], [9.912, 2.078, 5.76], [6.963, 6.157, 5.704], [7.319, 0.716, 12.175], [0.982, 4.534, 8.969], [3.625, 4.202, 5.805], [1.872, 6.428, 7.204], [9.61, 6.366, 11.858], [7.684, 8.64, 9.0], [6.29, 9.075, 9.695], [7.461, 4.755, 9.574], [2.134, 10.467, 11.657], [3.558, 1.579, 7.574], [3.666, 2.724, 5.115], [3.669, 4.569, 11.944], [4.894, 9.721, 9.167], [3.545, 9.18, 9.897], [4.324, 0.111, 5.5], [2.386, 6.914, 5.721], [5.187, 4.408, 6.172], [7.48, 7.823, 7.607], [5.966, 7.856, 13.318], [4.714, 9.126, 6.045], [2.556, 3.998, 7.028], [6.045, 7.507, 14.869], [5.921, 3.988, 14.61], [8.151, 6.874, 11.378], [-0.284, 9.856, 16.211], [6.7, 4.818, 6.55], [1.29, 4.928, 7.44], [7.313, 2.146, 17.644], [8.747, 9.863, 8.79], [5.996, 6.493, 23.801], [0.746, 9.247, 22.04], [3.731, 4.411, 16.621], [0.738, 6.519, 21.849], [8.194, 10.299, 18.164], [2.618, 3.128, 15.53], [3.557, 7.854, 19.002], [4.25, 9.249, 22.029], [4.249, 1.274, 21.844], [5.997, 1.243, 23.796], [8.574, 7.992, 19.317], [2.494, 6.494, 23.795], [9.499, 10.367, 22.338], [7.745, 2.53, 23.433], [2.473, 5.366, 20.196], [7.745, 7.779, 23.431], [4.043, 2.269, 19.753], [1.859, 2.65, 19.843], [0.088, 5.803, 14.264], [4.246, 2.532, 23.427], [4.245, 3.997, 22.038], [3.416, 9.671, 18.394], [6.022, 5.208, 20.252], [9.496, 8.932, 23.865], [4.243, 1.145, 14.793], [7.748, 1.317, 19.679], [5.994, 8.934, 23.852], [4.343, 6.067, 19.398], [4.246, 7.784, 23.422], [0.495, 9.412, 18.761], [5.994, 3.684, 23.862], [5.024, 5.932, 17.279], [0.742, 3.995, 22.038], [9.493, 6.49, 23.801], [7.752, 9.244, 22.04], [0.473, 5.494, 16.145], [9.491, 5.114, 22.331], [9.493, 3.682, 23.858], [6.784, 0.74, 15.04], [9.473, 5.139, 20.24], [7.786, 6.187, 19.758], [2.493, 5.115, 22.331], [9.417, 10.71, 20.338], [2.5, 8.933, 23.852], [0.651, 0.914, 19.576], [9.5, 1.241, 23.81], [8.821, 3.546, 17.629], [2.342, 5.743, 16.512], [2.494, 3.683, 23.858], [2.499, 10.366, 22.327], [7.752, 1.268, 21.853], [4.247, 6.519, 21.845], [0.231, 4.456, 17.923], [0.744, 2.53, 23.43], [2.501, 1.242, 23.794], [9.623, 3.746, 15.835], [7.687, 8.108, 16.97], [9.472, 2.518, 19.287], [6.701, 6.45, 16.368], [5.996, 5.115, 22.332], [7.743, 3.99, 22.038], [0.743, 7.781, 23.429], [6.114, 7.367, 19.174], [5.388, 9.713, 17.465], [7.744, 6.518, 21.849], [0.839, 4.34, 19.767], [3.921, 4.018, 18.595], [2.623, 10.666, 20.024], [0.742, 1.272, 21.849], [6.339, 10.181, 20.07], [6.003, 10.366, 22.327], [5.735, 1.272, 16.61], [9.55, 2.327, 14.342], [5.87, 0.754, 13.329], [5.992, 2.326, 19.983], [-0.246, 7.11, 17.017], [8.727, 1.844, 11.347], [4.162, 1.278, 18.051], [2.364, 9.652, 16.782], [6.786, 9.038, 18.592], [2.441, 6.293, 13.463], [7.86, 5.277, 17.877], [9.635, 8.721, 17.715], [7.124, 4.946, 15.069], [4.526, 1.199, 12.021], [1.755, 7.803, 11.42], [5.287, 3.804, 11.065], [5.433, 3.22, 15.996], [0.662, 6.942, 12.843], [5.517, 9.407, 13.181], [4.556, 4.948, 14.431], [9.986, 10.436, 13.528], [4.901, 6.854, 12.611], [1.535, 0.828, 15.024]]}, "run_times": ["melt and quench of 2 cells with the learned potential PET-MAD, 64 runs (166 atoms): 2,967 to 5,848 s each on 4 vCPUs (AMD EPYC, Intel Xeon).", "r²SCAN relaxation, 120 runs (166 atoms): 178 to 1,209 s each on 16 vCPUs (AMD EPYC, Intel Xeon).", "HSE06 single point, 3 runs (166 atoms): 631 to 930 s each on 16 vCPUs (AMD EPYC, Intel Xeon)."]}